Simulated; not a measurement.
{"formula": "CoCO3", "space_group": "Cmcm", "property": "relaxed structure and formation energy", "method": {"name": "r²SCAN+U (U = 2.3 eV on Co)", "program": "dft", "known_error": "On oxides and halides with a U in our tests, it missed measured formation enthalpies by 0.03 eV per atom and volumes by 1% on average. Its competing phases and elements may have used any of our builds. Put on one zero, their energies agreed within 0.13 meV per atom in nine of ten, but about one magnetic run in fifty ended in another state."}, "notes": ["A learned potential took the relaxation's first steps, and DFT finished it. No distortion of lower symmetry was looked for, except any that an order of spins or orbitals brings, so the crystal may be unstable against one.", "The hull is built from a list of measured and predicted phases of these elements, in the same method. Most of those were relaxed by a learned potential and then loosely by DFT, which in a few left the potential's cell as it was.", "The energies of the metals with a U, and of O₂, F₂ and Cl₂, each have a shift that is fitted to measured formation enthalpies.", "A label such as O1 counts that element's sites, in the structure's order.", "The formation energy is relative to Co's fitted energy, graphite and O₂'s fitted energy.", "In our tests on oxides, the gap in r²SCAN with a U missed measured ones by 0.5 eV on average, and was about as often too wide as too narrow.", "r²SCAN+U can choose the wrong magnetic order, or give one to a crystal that really has none."], "caution": "Some of these results are doubtful; see the notes after them.", "values": {"formation_energy_eV_per_atom": -1.482, "energy_above_hull_meV_per_atom": 41, "band_gap_eV": 3.5, "gap_is_direct": false, "least_direct_gap_eV": 3.51, "density_g_per_cm3": 4.04, "volume_Å3_per_atom": 9.78, "magnetic_order": "antiferromagnetic", "kind_of_order_is_decided_in_this_method": true, "net_moment_μB_per_formula_unit": 0.0, "dimensions_of_bonding": 3, "is_polar": false, "nearest_neighbours_Å": {"C–O": 1.28, "Co–O": 2.1}, "neighbours": {"Co": "6 O (4 at 2.10 and 2 at 2.13 Å) [CoO₆ octahedron, angles 79 to 101°]", "C": "3 O (1 at 1.28 and 2 at 1.29 Å)", "O1": "1 C at 1.28 Å and 2 Co at 2.13 Å", "O2": "1 C at 1.29 Å and 2 Co at 2.10 Å"}, "shortest_distances_of_other_pairs_Å": {"Co–Co": 3.23}, "lowest_mixture_of_other_formulas": [{"formula": "CO2", "space_group": "Pa-3", "share_of_atoms": 0.6, "formation_energy_eV_per_atom": -1.463, "structure_is_from": "the Materials Project"}, {"formula": "CoO", "space_group": "P6_3mc", "share_of_atoms": 0.4, "formation_energy_eV_per_atom": -1.233, "structure_is_from": "the Materials Project"}], "energy_above_that_mixture_meV_per_atom": -111}, "measured": ["Measured on CoCO3 (R-3c): density 4.13 g/cm³ (288 to 298 K).", "Measured on CoCO3 (R-3c): density 4.13 g/cm³ (given as relative density).", "Measured on CoCO3 (R-3c): formation enthalpy -713 kJ/mol (298 K).", "Measured on CoCO3 (hexagonal, R-3c): formation enthalpy -702.5 kJ/mol, or -1.456 eV/atom (298 K).", "Measured on CoCO3 (R-3c): volume 9.39 Å³/atom (diffraction).", "Measured on CoCO3 (R-3c): volume 9.37 Å³/atom (diffraction)."], "structure": {"cell": {"a": 3.233, "b": 8.158, "c": 7.419}, "sites": [["Co", "4a", 0, 0, 0], ["C", "4c", 0, 0.2849, 0.25], ["O", "4c", 0, 0.1285, 0.25], ["O", "8f", 0, 0.3631, 0.099]], "relaxed_in": "r²SCAN+U (U = 2.3 eV on Co)", "before_relaxation": {"source": "a calculated one from the Alexandria database", "space_group": "Cmcm", "cell": {"a": 3.265, "b": 8.254, "c": 7.482}, "sites": [["Co", "4a", 0, 0, 0], ["C", "4c", 0, 0.2861, 0.25], ["O", "4c", 0, 0.13, 0.25], ["O", "8f", 0, 0.364, 0.0986]]}}, "notes_on_the_results": {"notes": ["Through its 6 O, Co shares edges with 2 Co, and corners with 2 Co (Co–O–Co 121°) and 6 C. Through its 3 O, C shares corners with 6 Co.", "The crystal lies 41 meV per atom above another structure of this formula, a measured one (COD 9007713) in space group R-3c. That structure has a formation energy of −1.523 eV per atom and 9.4 Å³ per atom, and is listed with 10 atoms in its primitive cell. On its own mesh of k-points, that structure's gap is 3.2 eV in r²SCAN+U (a full calculation may find another magnetic order, and a gap that differs by about 1 eV).", "The CoO in the mixture lies 4 meV per atom below its usual form, which is in space group Fm-3m (COD 1533087).", "Occupations of the d shells' natural orbitals, out of 1 for each spin, with U = 2.3 eV on Co: Co, majority 1.00 × 3, 0.99 × 2 and minority 0.99 × 2, 0.10 × 2, 0.03.", "The electrons with a U may settle in several states, and this is the lowest that a search found in this cell.", "The band gap is indirect, from the zone-boundary point k = (0.5, 0.5, 0) to a point near k = (0.4, 1, 0). The least direct gap lies at a point near k = (0.54, 0, 0). Here k is in the reciprocal axes of the conventional cell."]}, "run_times": {"relaxation_and_ground_state": ["The learned potential PET-OMat, first guess at the structure, which DFT may not use (10 atoms): 19 s on 4 vCPUs (Intel Xeon).", "r²SCAN+U single point, 16 runs: from 7 s (10 atoms, 96 k-points, light settings) to 21 s (10 atoms, 432 k-points, spin-polarised) on 4 vCPUs, summing to 3.0 min.", "r²SCAN+U single point (10 atoms, 432 k-points, spin-polarised): 10 s on 16 vCPUs (AMD EPYC).", "r²SCAN+U search for the lowest filling of the orbitals, 2 runs (10 atoms, 24 k-points, spin-polarised, light settings): 6 s to 1.9 min each on 4 vCPUs (AMD EPYC).", "r²SCAN+U relaxation (10 atoms, 96 k-points, spin-polarised, 8 steps): 24 s on 4 vCPUs (AMD EPYC).", "r²SCAN+U single point with band energies, 2 runs (10 atoms, 432 k-points, spin-polarised): 12 s (bands at 197 k-points) and 17 s (bands at 25 k-points) on 16 vCPUs (AMD EPYC).", "Together these used 33 vCPU-minutes."]}}